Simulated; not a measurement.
{"formula": "Li3Ce2AgS6", "space_group": "C2/m", "property": "band gap", "method": {"name": "HSE06, without phonons or spin–orbit coupling, but for the values that name the coupling", "program": "dft", "known_error": "In our three tests on gaps that end in an empty f level, HSE06 without spin–orbit coupling lay 0 to 1.1 eV above the measured optical gap."}, "notes": ["The change that spin–orbit coupling makes to the gap is from HSE06 made self-consistent with it.", "Coordinates of k are in the reciprocal axes of the conventional cell.", "The remaining notes are on the crystal's structure and ground state.", "r²SCAN leaves the 4f electron of trivalent Ce at the Fermi level, which can make an insulator a metal. A partly filled 4f shell has several states in r²SCAN, and a calculation can end in one that is up to 0.1 eV per atom above the lowest."], "caution": "The crystal's structure or ground state is in some doubt; see the notes after the results.", "values": {"band_gap_eV": 1.14, "gap_type": "direct", "valence_top_at": "zone-boundary point k = (0.5, 0.5, 0)", "conduction_bottom_at": "zone-boundary point k = (0.5, 0.5, 0)", "least_direct_gap_eV": 1.14, "band_gap_with_spin_orbit_eV": 1.02, "least_direct_gap_with_spin_orbit_eV": 1.02}, "structure": {"cell": {"a": 16.544, "b": 3.998, "c": 7.593, "beta": 104.33}, "sites": [["Li", "2a", 0, 0, 0], ["Li", "4i", 0.3377, 0, 0.678], ["Ag", "2c", 0, 0, 0.5], ["Ce", "4i", 0.3461, 0, 0.1936], ["S", "4i", 0.1687, 0, 0.0693], ["S", "4i", 0.1708, 0, 0.5767], ["S", "4i", 0.4943, 0, 0.7541]], "relaxed_in": "r²SCAN", "starting_structure": "a calculated one from the Alexandria database"}, "ground_state": {"method": "r²SCAN", "program": "dft", "energy_above_hull_meV_per_atom": 37, "band_gap_eV": 0.36, "magnetic_order": "none"}, "notes_on_the_results": {"notes": ["The remaining notes are on the crystal's structure and ground state.", "Its Ce comes out tetravalent, with no moment, which is doubtful in a compound without N, O, F or Cl: in our tests Ce was trivalent in all 30 such compounds that had a gap and a measured structure, though most of their formulas ask for that. So the real crystal, if it exists, may have moments on Ce, and then a narrower gap or none, whatever the method's usual error."]}, "run_times": {"this_property": ["HSE06 single point with band energies, 3 runs (12 atoms): from 54 s (30 k-points, bands at 7 k-points) to 4.4 min (80 k-points, bands at 6 k-points) on 16 vCPUs, summing to 7.0 min.", "r²SCAN+SOC single point with band energies (12 atoms, 60 k-points, with a search for the band edges over many further k-points): 8 s on 16 vCPUs (AMD EPYC).", "HSE06+SOC single point (12 atoms, 48 k-points): 13 min on 16 vCPUs (Intel Xeon).", "Together these used 5.4 vCPU-hours."]}}